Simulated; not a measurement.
{"formula": "HgCdSeS", "space_group": "R3m", "property": "point defect", "of": {"defect": "N on S's site"}, "method": {"name": "r²SCAN+rVV10 supercell at one k-point, searched from several starting structures in PBEsol, corrected for its size, and set against HSE06's band edges", "program": "VASP 6.6.1, with our DFT code for the band edges and the permittivity, and pydefect 0.10.1 for the correction", "known_error": "Twenty-four acceptors' levels were 0.26 eV from measured ones on average, and mostly too deep; formation energies were 0.5 eV off for Schottky and Frenkel pairs, nearly all in halides, and a like calculation of neutral oxygen vacancies was 0.8 eV off."}, "notes": ["Only the nearest neighbours are listed, so longer bonds may be left out.", "The remaining notes are on the crystal's structure and ground state.", "The ground state's two gaps alone don't show whether spin–orbit coupling has inverted the bands."], "caution": "Some of these results are doubtful; see the notes after them.", "structure": {"cell": {"a": 4.239, "c": 20.782}, "sites": [["Hg", "3a", 0, 0, 0], ["Cd", "3a", 0, 0, 0.4917], ["Se", "3a", 0, 0, 0.6192], ["S", "3a", 0, 0, 0.1227]], "relaxed_in": "r²SCAN+rVV10", "starting_structure": "a calculated one from the Alexandria database"}, "values": {"stable_charges": null, "transition_levels": null, "formation_energy_with_fermi_level_at_valence_band_top_eV": null, "formation_energy_with_fermi_level_in_mid_gap_eV": null}, "ground_state": {"method": "r²SCAN+rVV10", "program": "our DFT code", "energy_above_hull_meV_per_atom": 37, "magnetic_order": "none"}, "notes_on_the_results": {"notes": ["Charges from +3 to −1 were calculated, in a supercell of 48 atoms whose images lie 11.2 Å apart. There, at one mean-value k-point, away from Γ, VASP relaxed 17 defect structures with PBEsol, and then, with r²SCAN+rVV10, the best at each charge that the defect held. A relaxation stops, often at its first step in the second functional, once it is predicted to gain under 4 meV more in the first or 8 meV in the second, and that gain is counted. One that runs out of steps may have up to 50 meV left. The size correction (after Kumagai and Oba) uses a static permittivity of 13.1 to 15.6 by axis, from our DFT code's perturbation theory with r²SCAN. That functional gives this crystal a direct gap of only 0.21 eV, so the permittivity is a rough one, from a coarse k-mesh that avoids the points of high symmetry.", "The band edges are HSE06's, by our DFT code, 0.7 eV apart. Aligned by the mean electrostatic potential, HSE06's valence-band top lies 0.26 eV below r²SCAN+rVV10's, and its conduction-band bottom 0.27 eV above r²SCAN+rVV10's, whose gap is 0.16 eV with the supercell's settings. These values leave out spin–orbit coupling, which narrows the ground state's gap by 0.08 eV. Unless it is said below, a deep level stays put while those edges move, so its depth changes by that edge's shift.", "The defect's levels aren't settled, since at a charge of +3 the whole cell rearranged. Started from the same rearrangement, the perfect supercell gains nothing that matters in PBEsol, so the rearrangement is the defect's own, and reaches too far for this cell.", "The study goes on without counting those runs of the defect, so none of the numbers below is settled. As the Fermi level rises through the gap, the defect's charge goes from 0 to −1. (0/−1) is shallow: no deeper state of its hole was found, and a hydrogen-like model with a calculated band mass of 0.51 free-electron masses binds it by roughly 0.032 eV.", "At a charge of −1, it has 1 Hg at 2.15 Å and 3 Cd at 2.19 Å, where S had 1 Hg at 2.55 Å and 3 Cd at 2.56 Å.", "Formation energy, not settled: 3.78 eV with the Fermi level in mid-gap (4.09 eV at the valence-band top and 3.43 eV at the conduction-band bottom), under the conditions of growth that favour the defect most, with chemical potentials, counted from the elements at 0 K, of −1.03 eV for N and −0.63 eV for S, in equilibrium with elemental Hg, N₂ gas at 1000 K and 1 bar, solid CdS from the Materials Project, solid HgSe from the Materials Project and solid CdSe from the Materials Project. These energies put the crystal 37 meV per atom above its competing phases of other formulas, so it is taken as level with them, which narrows the chemical potentials' range or fixes them.", "At a charge of +3 at least one starting structure didn't settle, or rearranged the whole cell, and is left out.", "These further numbers aren't settled. Another state at a charge of +3 isn't counted, since the whole cell rearranged. If it is counted, then by r²SCAN+rVV10's own states, at +3, +2, +1 and −1, the uncounted state at a charge of +3 misses being stable by 0.52 eV.", "The remaining notes are on the crystal's structure and ground state.", "In r²SCAN+rVV10, a gap as narrow as this crystal's is often half the real one, or less."]}, "run_times": {"this_property": ["Our DFT code, r²SCAN single point, 2 runs (4 atoms): 6 s (108 k-points) and 12 s (392 k-points) on 4 vCPUs (AMD EPYC).", "Our DFT code, r²SCAN single point with band energies, 4 runs (4 atoms, 242 k-points): from 7 s (bands at 12 k-points) to 20 s (bands at 150 k-points) on 4 vCPUs (AMD EPYC), summing to 45 s.", "Our DFT code, HSE06 single point with band energies, 2 runs (4 atoms, 196 k-points): 29 s (bands at 1 k-point) and 58 s (bands at 3 k-points) on 16 vCPUs (AMD EPYC).", "Our DFT code, r²SCAN single point with band energies (4 atoms, 196 k-points, bands at 4 k-points): 8 s on 4 vCPUs (Intel Xeon Platinum 8488C).", "Our DFT code, r²SCAN DFPT permittivity and Born charges with their ground state (4 atoms, 108 k-points): 4.6 min on 4 vCPUs (Intel Xeon Platinum 8259CL).", "Our DFT code, r²SCAN DFPT Γ-point phonons with their ground state (4 atoms, 108 k-points): 3.9 min on 4 vCPUs (Intel Xeon 6975P-C).", "pydefect, finite-size charge corrections, 19 runs: 2 to 3 s each on 4 vCPUs (AMD EPYC), summing to 45 s.", "Its runs, timed or not, include those on the perfect crystal, and any on an element, but not those behind its hull of competing phases."]}}